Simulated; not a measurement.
{"formula": "Cu4TiSe4", "space_group": "I-42m", "property": "electric field gradients and quadrupole couplings", "method": {"name": "r²SCAN", "program": "dft", "known_error": "In our tests on 74 crystals, 83 quadrupole couplings of various elements lay typically 10% from the measured ones, and within 25% four times in five, though small ones can be far off."}, "notes": ["The gradients are for atoms at rest. Vzz is the tensor's principal value of largest size. A coupling is the size of eQVzz/h, for the isotope's tabulated quadrupole moment Q (Stone, IAEA, INDC(NDS)-0833, 2021). A site's number counts its element's sites in the structure's order.", "The remaining notes are on the crystal's structure and ground state.", "r²SCAN puts Cu's and Ag's filled d levels too high, so such a compound's gap is typically 0.6 to 1.1 eV too narrow, and can close."], "structure": {"cell": {"a": 5.627, "c": 11.209}, "sites": [["Cu", "4c", 0, 0.5, 0], ["Cu", "4e", 0, 0, 0.2472], ["Ti", "2a", 0, 0, 0], ["Se", "8i", 0.2506, 0.2506, 0.375]], "relaxed_in": "r²SCAN", "starting_structure": "a calculated one, made by putting other elements into a structure from the Materials Project or the Crystallography Open Database and relaxing it with the learned potential PET-OMat"}, "values": {"sites": {"Cu1": {"Vzz_1e21_V_per_m2": -0.93, "asymmetry": 0.18, "Vzz_axis": "at right angles to c", "isotope": "63Cu", "quadrupole_coupling_size_MHz": 4.95, "highest_NQR_line_MHz": 2.49}, "Cu2": {"Vzz_1e21_V_per_m2": -0.6, "asymmetry": 0.23, "Vzz_axis": "at right angles to c", "isotope": "63Cu", "quadrupole_coupling_size_MHz": 3.19, "highest_NQR_line_MHz": 1.61}, "Ti": {"Vzz_1e21_V_per_m2": 0.175, "asymmetry": 0.0, "isotope": "49Ti", "quadrupole_coupling_size_MHz": 1.05, "highest_NQR_line_MHz": 0.225}, "Se": {"Vzz_1e21_V_per_m2": -2.25, "asymmetry": 0.29}}}, "ground_state": {"method": "r²SCAN", "program": "dft", "energy_above_hull_meV_per_atom": 0, "magnetic_order": "none"}, "notes_on_the_results": {"notes": ["By Löwdin's projections, Cu1's d orbitals hold 9.77 electrons, and dxy + dx²−y² − (dxz + dyz)/2 − dz² is +0.02, with z along the axis of Vzz; Cu2's d orbitals hold 9.80 electrons, and dxy + dx²−y² − (dxz + dyz)/2 − dz² is −0.05, with z along the axis of Vzz. These counts move charge from anions to cations, so they compare only between sites with like neighbours, and to about 0.03 electron. A positive imbalance makes Vzz more positive, but uneven p orbitals, which aren't counted, often outweigh it."]}, "run_times": {"this_property": ["r²SCAN single point with electric field gradients (9 atoms, 245 k-points): 21 s on 4 vCPUs (AMD EPYC).", "r²SCAN single point (9 atoms, 245 k-points): 24 s on 4 vCPUs (AMD EPYC).", "Together these used 3.0 vCPU-minutes."]}}